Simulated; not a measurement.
{"formula": "Li3LuBr6", "space_group": "C2", "property": "refractive index and optical absorption", "method": {"name": "r²SCAN+rVV10 by independent particles, moved to HSE06's gap, without excitons, local fields, phonons or spin–orbit coupling", "program": "dft", "known_error": "In our tests on 54 crystals with direct gaps over 1.2 eV, it missed the refractive index measured below the gap by 3% on average, while Abbe numbers were about a quarter too high, and absorption near the edge was often only half the measured."}, "notes": ["The onsets rest on HSE06's gap, which is too narrow in such halides, and leave out excitons, which lower a real edge and so take back part of that error. In our tests on five, that gap lay from 1.5 eV under the measured edge of absorption to 0.3 above it.", "Coordinates of k are in the reciprocal axes of the conventional cell.", "The remaining notes are on the crystal's structure and ground state.", "The gap of a halide in r²SCAN+rVV10 is typically 25 to 35% too narrow, by our tests."], "structure": {"cell": {"a": 6.766, "b": 11.685, "c": 6.739, "beta": 109.75}, "sites": [["Li", "2a", 0, 0, 0], ["Li", "2a", 0, 0.3388, 0], ["Li", "2b", 0, 0.5057, 0.5], ["Lu", "2a", 0, 0.6694, 0], ["Br", "4c", 0.241, 0.502, 0.2509], ["Br", "4c", 0.2505, 0.8371, 0.2396], ["Br", "4c", 0.2484, 0.164, 0.2426]], "relaxed_in": "r²SCAN+rVV10", "starting_structure": "a calculated one, made by putting other elements into a structure from the Materials Project or the Crystallography Open Database and relaxing it with the learned potential PET-OMat"}, "values": {"refractive_index_at_long_wavelengths": 1.85, "electronic_permittivity": 3.42, "refractive_index_at_589_nm": 1.89, "refractive_index_at_589_nm_by_polarisation": {"perpendicular to the ab plane": 1.88, "along a": 1.89, "along b": 1.89}, "birefringence_at_long_wavelengths": 0.013, "birefringence_at_589_nm": 0.015, "abbe_number": 35, "onset_of_direct_absorption_at_1_per_μm_eV": 5.95, "onset_above_band_gap_eV": 0.25, "onset_of_direct_absorption_at_10_per_μm_eV": 6.15, "direct_absorption_at_589_nm_per_μm": 0, "efficiency_of_an_ideal_solar_cell_0.5_μm_thick_by_direct_absorption_percent": 0.0}, "ground_state": {"method": "r²SCAN+rVV10", "program": "dft", "energy_above_hull_meV_per_atom": 1, "magnetic_order": "none"}, "notes_on_the_results": {"notes": ["Every transition is moved up by 0.78 eV, which makes the least direct gap 5.77 eV, as in HSE06. The band gap in HSE06 is 5.70 eV, and without phonons nothing is absorbed between the two.", "The transition across r²SCAN+rVV10's least direct gap, at the zone-boundary point k = (0, 1, 0), is weak: its Kane energy 2|p|²/m is 0.03 eV, as a mean over polarisations. The first transition at that point whose mean Kane energy is 1 eV or more lies 0.62 eV higher.", "Some polarisation reaches 1 per μm at 5.84 eV, and at 6.01 eV all of them do, a spread of 0.17 eV. The first polarisation lies at 48° from a and the last along b, 90° apart.", "Up to 13 eV, the mean ε₂, smoothed by 0.1 eV, has peaks of 5.5 at 6.8 eV and 6.4 at 9.2 eV.", "Spin–orbit coupling, which is left out, narrows the band gap by 0.19 eV, but hardly changes the least direct one."]}, "run_times": {"this_property": ["HSE06 single point with band energies (10 atoms, 3×3×3 k-mesh, bands at 6 k-points): 14 s on 16 vCPUs (AMD EPYC).", "r²SCAN+rVV10 single point with independent-particle optics (10 atoms, 80 k-points, 90 bands, k·p interpolation between the k-points): 66 s on 4 vCPUs (Intel Xeon).", "r²SCAN+rVV10 single point with independent-particle optics (10 atoms, 80 k-points, 1 k-point for the optics, 32 empty bands): 40 s on 4 vCPUs (Intel Xeon).", "Together these used 11 vCPU-minutes."]}}